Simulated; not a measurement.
{"fragment": "CHCHCCCH", "formula": "C5H3", "face": "NiSi(111)", "about": "Part of a network of reactions for the thermal atomic layer deposition of NiSi on itself. The slab was cut from the crystal at rev-vdW-DF2's lattice (a = 5.156, b = 3.364, c = 5.600 Å), and is 8.2 Å thick, with its lowest 57% of atoms held and Ni and Si outermost. In rev-vdW-DF2 it had the lowest surface energy, by only 1 to 3%, of 39 endings of 9 low-index faces that aren't polar, each in its smallest cell, at chemical potentials midway between those of the film's equilibria with its two neighbouring solids. In rev-vdW-DF2's tests of this slab with Cl, CO and an adatom, a finer k-mesh than the energies' moved an energy of adsorption by up to 0.01 eV (0.8%), a wider cell (where the site was the same) by 0.009 eV (0.7%), and more held layers by 0.03 eV (2.3%), where the percentages are of those energies' mean size.", "method": "Plane-wave PAW DFT. rev-vdW-DF2 made the structures and vibrations, from starts that learned potentials proposed, and r²SCAN+rVV10, optB88-vdW and RPBE are single points on those structures. optB88-vdW is close kin to rev-vdW-DF2, so their agreement shows little, and RPBE has no dispersion, so it binds large fragments too weakly. A star marks what is adsorbed. Each fragment is alone in its cell on a clean face, where a film that grows is crowded and rough. Energies are electronic, with no zero-point energy unless they say so. The slab is Ni42Si48, with its lowest 51 atoms held, in a cell of 1.16 nm² by 25 Å, with a dipole correction. Its k-mesh is 2×2 shifted for structures and 3×3 shifted for energies, which are extrapolated from a Gaussian smearing of 0.2 eV. Each energy had a search for lower electronic states. rev-vdW-DF2's also tested for a magnet, and the other methods have spin only where it found one. Free molecules and solids were relaxed in rev-vdW-DF2 too, in cells and meshes of their own, and each method has one cutoff for them and the slab. Atoms count as bonded within 1.22 times the sum of their covalent radii plus 0.1 Å, and hollows of different stacking aren't told apart. Wavenumbers are with the slab held still, so by the reduced mass the stretch of a bond to one of its atoms is too low, by up to about half where that atom is much the lighter.", "search": "The learned potential PET-MAD relaxed 112 starts, which were made by docking it at random sites. It then tried 96 changes to the lowest. Another learned potential relaxed 144 more starts. DFT relaxed 4 of the proposed structures.", "known_errors": ["Against 9 binding energies of H, O and small molecules on Ru, Rh and Ir, derived from measurements, the mean absolute error was 0.33 eV (29% of the mean size) in rev-vdW-DF2, 0.49 (43%) in r²SCAN+rVV10, 0.33 (29%) in optB88-vdW and 0.29 (25%) in RPBE. In rev-vdW-DF2, all of them were too strong. RPBE's error is mostly that of NH₃ and two alkanes, which it binds too weakly or not at all. In rev-vdW-DF2, 7 differences between them of over 0.2 eV (0.61 on average) were 25% off, and 100% had the right sign. So rev-vdW-DF2 missed our pass mark (0.2 eV and 25%, with differences under 50% off and 85% right in sign). Trends between faces are barely tested. No measured case had a halogen, a precursor or a large ligand, or was on Mo or a compound.", "A random 75 early fragments were searched again, about three times as hard and from another seed. In rev-vdW-DF2 that found a state over 0.1 eV lower (3% of a mean formation energy) in 6 of them, by at most 0.8 eV. The larger ones among them had had about 50 to 65 starts on PET-MAD, where later ones have 112."], "first_starts_that_became_something_else_on_PET-MAD": {"cyclo[C(CCH)CHCH]*": 2}, "formation_energy_eV": {"reaction": "5 CH4(g) → CHCHCCCH* + 8.5 H2(g)", "rev-vdW-DF2": 5.9, "r²SCAN+rVV10": 6.44, "optB88-vdW": 5.91, "RPBE": 7.42, "range": "1.52 eV, 24% of their mean size (0.54 eV without RPBE)", "signs": "agree"}, "in_rev-vdW-DF2": {"bonded": "C to 1 Ni and 1 Si (×2); C to 2 Si; C to 1 Si", "bonds_to_the_slab_Å": {"C1–Si(s)": [1.95], "C1–Ni(s)": [2.05], "C3–Si(s)": [1.93], "C3–Ni(s)": [2.1], "C4–Si(s)": [1.94, 1.98], "C7–Si(s)": [1.89]}, "own_bonds_Å": {"C1–H2": 1.1, "C1–C3": 1.42, "C3–C4": 1.51, "C4–C5": 1.49, "C5–H6": 1.1, "C5–C7": 1.38, "C7–H8": 1.09}, "bader_charge_e": -3.16, "bader_charges_e": {"C1": -0.71, "H2": 0.06, "C3": -0.71, "C4": -1.1, "C5": -0.03, "H6": 0.04, "C7": -0.75, "H8": 0.04}, "work_function_eV": {"clean": 4.92, "with_it": 4.49}, "d_band_centre_of_the_bonded_atoms_when_clean_eV": -1.9, "largest_move_of_a_slab_atom_Å": 0.41, "poses_and_their_eV_above_it_on_the_structures_mesh": [["C to 1 Ni and 1 Si (×2); C to 2 Si; C to 1 Si", 0.0], ["C to 1 Ni and 1 Si (×2); C to 1 Si; C to 2 Si", 0.15], ["C to 1 Si (×2); C to 1 Ni; C to 1 Ni and 1 Si", 0.42]], "structure_Å": "C1 0.00 0.00 1.27; H2 -0.19 0.70 2.09; C3 1.28 -0.34 0.76; C4 2.66 0.30 0.83; C5 3.33 1.04 1.93; H6 2.89 0.95 2.93; C7 4.45 1.82 1.78; H8 4.87 2.27 2.69; Ni(s) 0.17 0.79 -0.62; Si(s) -1.31 -0.82 0.08; Si(s) 1.10 -1.83 -0.44; Si(s) 2.32 1.76 -0.46; Si(s) 3.94 -0.63 -0.29; Si(s) 5.32 2.19 0.14"}, "run_times": ["a search for a fragment's poses with the learned potential PET-MAD (98 atoms): 1,021 s on 16 vCPUs (AMD EPYC).", "relaxations with a learned potential, and not DFT (98 atoms): 16 s on one shared H100.", "rev-vdW-DF2 relaxation of a slab, 5 runs (90 to 98 atoms): 40 to 169 s each on 16 vCPUs (AMD EPYC).", "rev-vdW-DF2 single point on a slab, with a search for lower electronic states, 3 runs (90 to 98 atoms): 27 to 386 s each on 16 vCPUs (AMD EPYC).", "r²SCAN+rVV10 single point on a slab, with a search for lower electronic states, 2 runs (90 to 98 atoms): 126 to 233 s each on 16 vCPUs (AMD EPYC).", "optB88-vdW single point on a slab, with a search for lower electronic states, 2 runs (90 to 98 atoms): 44 to 110 s each on 16 vCPUs (AMD EPYC).", "RPBE single point on a slab, with a search for lower electronic states, 2 runs (90 to 98 atoms): 29 to 62 s each on 16 vCPUs (AMD EPYC).", "rev-vdW-DF2 force constants of an adsorbate by finite differences in the DFT code, 2 runs (98 atoms): 687 to 730 s each on 16 vCPUs (AMD EPYC)."]}